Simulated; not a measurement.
{"material": "amorphous Si₅₅Al₄₅ oxynitride with 31% N", "nominal_atomic_percent": {"Al": 17.74, "N": 18.78, "O": 41.8, "Si": 21.68}, "how_its_cells_were_made": "The learned potential PET-MAD-S 1.6 cooled 6 melts of about 99 atoms (starting temperature 3900 to 4300 K) at 85 to 95 K/ps, with its pressure corrected to DFT's, to 45% of their starting temperature, and then to 300 K in a few ps. VASP, in r²SCAN+rVV10 without spin, then relaxed each glass's atoms and volume at 0 K. Springs kept the hot anions from pairing. So fast a quench leaves more disorder than a real glass has, and the composition may really crystallise or unmix.", "cell": "Number 3 of 6. One cell's values scatter about the glass's.", "atoms_in_the_cell": {"Al": 17, "N": 19, "O": 41, "Si": 22}, "structure": {"method": "A learned potential's quench, last relaxed in r²SCAN+rVV10 by our DFT code.", "cubic_cell_side_angstrom": 10.422, "positions_angstrom": {"Al": [[5.47, 7.31, 2.32], [7.64, 2.3, 7.42], [9.23, 7.01, 9.82], [9.55, 7.35, 6.82], [6.27, 1.81, 4.99], [1.39, 4.48, 3.2], [6.69, 7.57, 7.0], [9.01, 1.28, 4.67], [3.59, 2.73, 0.29], [2.81, 4.0, 7.79], [7.62, 9.57, 5.4], [3.6, 8.93, 8.81], [3.01, 6.17, 0.83], [0.43, 1.85, 1.92], [7.04, 10.15, 2.37], [4.03, 1.47, 6.53], [3.25, 1.65, 3.32]], "N": [[0.54, 1.52, 8.34], [4.55, 4.4, 7.95], [5.23, 2.57, 9.94], [10.17, 7.76, 0.82], [9.07, 5.1, 9.59], [5.52, 5.36, 2.78], [7.89, 2.58, 9.32], [1.41, 5.42, 4.78], [6.36, 0.08, 9.43], [3.07, 10.27, 2.57], [2.21, 1.54, 0.58], [4.1, 4.69, 0.38], [7.05, 0.35, 4.16], [10.34, 2.75, 0.41], [2.6, 2.5, 6.71], [8.07, 7.84, 5.74], [5.88, 1.58, 6.93], [1.64, 5.36, 7.51], [6.99, 1.32, 1.39]], "O": [[7.79, 8.1, 10.08], [4.34, 1.51, 4.73], [3.11, 7.86, 4.55], [2.33, 3.31, 9.37], [2.56, 7.89, 7.93], [8.44, 0.63, 7.49], [9.23, 7.2, 3.37], [1.28, 7.8, 3.12], [0.57, 7.94, 5.63], [8.0, 2.36, 5.63], [0.0, 9.54, 7.24], [6.43, 5.27, 9.62], [0.63, 10.33, 1.52], [10.4, 7.3, 8.44], [9.66, 10.04, 9.77], [2.83, 5.08, 2.4], [9.36, 9.91, 4.81], [1.72, 9.97, 4.73], [5.56, 4.02, 5.3], [6.65, 7.76, 3.54], [9.27, 1.98, 3.0], [0.26, 1.12, 5.69], [2.74, 9.41, 10.26], [8.13, 3.78, 1.38], [5.61, 6.38, 6.43], [0.3, 5.41, 2.18], [5.21, 8.22, 9.19], [6.04, 8.93, 1.35], [1.9, 6.41, 10.02], [7.17, 4.31, 7.34], [6.41, 9.32, 6.86], [4.11, 10.34, 7.7], [3.9, 7.39, 1.66], [1.57, 2.62, 3.15], [7.66, 5.42, 4.4], [7.89, 6.77, 8.03], [4.12, 2.81, 2.22], [8.65, 9.71, 1.94], [0.14, 3.44, 6.32], [6.79, 3.03, 3.48], [9.61, 5.73, 6.31]], "Si": [[7.71, 5.24, 8.63], [5.63, 4.81, 6.76], [7.92, 7.02, 4.26], [0.36, 9.75, 5.64], [9.79, 0.25, 8.29], [6.65, 1.65, 10.16], [4.32, 4.45, 2.06], [5.18, 4.24, 9.53], [1.57, 6.74, 8.49], [9.75, 9.4, 0.86], [6.39, 4.57, 3.96], [2.48, 9.07, 3.6], [5.79, 0.12, 7.81], [2.3, 10.35, 1.02], [0.98, 2.14, 6.76], [8.91, 3.57, 10.34], [7.79, 2.48, 2.26], [6.39, 8.89, 10.13], [1.65, 7.06, 4.7], [1.15, 2.25, 9.78], [10.37, 6.97, 2.26], [0.58, 4.99, 6.26]]}}, "density": {"method": "The volume that VASP's r²SCAN+rVV10 gave after the learned potential's quench.", "known_error": "It was 4% from the measured density (root mean square) in 45 oxide glasses and dense films.", "g_per_cm3": 2.93}, "thermal_conductivity": {"method": "Calculated by the harmonic theory of Allen and Feldman, in r²SCAN+rVV10 without spin, by our plane-wave PAW DFT code. That relaxed the cell's atoms again at its volume, to 0.003 eV/Å, and found its force constants by perturbation theory, at 500 eV and Γ. They were interpolated to 4×4×4 wavevectors, with the long-ranged forces of the Born charges. A mode's diffusivity sums its couplings to the others by the heat flux, and we gave that sum's delta function a Gaussian's standard deviation of 1.6 meV, which is four spacings of the lower half of the modes. The modes have Bose–Einstein statistics, and the structure is frozen at every temperature. Anharmonicity, the long free paths of sound waves, any electrons' heat and a film's interfaces are left out.", "known_error": "It usually reads low, and it failed its check on films. For about 55 bulk oxide glasses at room temperature, it gave a median 0.8 of the measured value, and 0.65 to 1.1 for eight in ten. About a quarter of those were measured as diffusivities, which we multiplied by our own heat capacities. For 19 oxide and nitride films the median was 0.8 too, but that range was 0.5 to 1.6, and it predicted the changes between one laboratory's films no better than assuming none. In–Zn and In–Ga–Zn oxides read 0.45 to 0.75, and no oxide of Hf or Zr could be checked. Other temperatures are nearly unchecked, and the cold values can be much lower still, as Si₃N₄'s was at 100 K.", "at_300_k_w_per_m_k": 1.21, "along_x_y_and_z_at_300_k_w_per_m_k": [1.1, 1.21, 1.33], "by_temperature_w_per_m_k": {"100 K": 0.479, "150 K": 0.746, "200 K": 0.949, "250 K": 1.1, "300 K": 1.21, "400 K": 1.37, "500 K": 1.46, "600 K": 1.52}}, "dielectric_response": {"method": "Perturbation theory in r²SCAN+rVV10 by our DFT code, on a shifted 2×2×2 mesh, with the ions' part from the harmonic modes at Γ. One soft mode can dominate that part in a cell.", "known_error": "These weren't themselves checked against measurements. In 356 oxide cells both constants were a median 2% above those of a method in VASP, whose static constant erred by about 25% against measured oxides. That one was 1.6 to 1.8 times too high for five of nine films with much La or Zr, and only 0.4 to 0.6 of the four highest measured constants, those of Nb₂O₅, SrTa₂O₆, LaLuO₃ and a bismuth borate.", "electronic_dielectric_constant": 3.05, "static_dielectric_constant": 7.74, "mean_born_charges_e": {"Al": 2.81, "N": -2.17, "O": -1.86, "Si": 3.18}}, "run_times": ["r²SCAN+rVV10 relaxation, perturbation theory with a field and Allen–Feldman sums in our DFT code (99 atoms): 408 s on 16 vCPUs (AMD EPYC)."]}